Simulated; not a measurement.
{"material": "R-3m YOF(0001) on Fm-3m Ni(111)", "what": "A dielectric film's permittivity, and the inverse capacitance of its ideal interface, calculated in r²SCAN+rVV10", "check_against_measurements": "The interface capacitance from this method failed its check against measurements, so it is only an ideal, abrupt interface's and shouldn't be taken for a real device's. On six measured capacitors it did worse than guessing, being about 60 m²/F too low for two of amorphous Al₂O₃, for which sapphire stood in, and from 7 too low to 9 too high for the others. The permittivities were far better than guessing, but also missed the bars that were set beforehand: the static one through a few crystals with soft modes, and the electronic one narrowly.", "cell": {"method": "Both lattices are from r²SCAN+rVV10 in VASP, and the electrode is strained to fit the film. This is the pair's smallest fit, whose faces needn't be those that would grow. The learned potential PET-MAD, with D3's dispersion, relaxed 32 placings and chose the endings and how the two lie. The potential has no spin, so it held the electrode rigid, with stand-ins for any Fe or Co. r²SCAN+rVV10 in our DFT code then relaxed the stack to 0.01 eV/Å, within any symmetry that it nearly had, and with the electrode's last 3 Å held where that potential left it. In DFT the electrode started as a ferromagnet. It wasn't searched for unstable modes, and nothing tests whether the two would react.", "film": {"bulk_lattice_lengths_A": [3.786, 3.786, 18.832], "atoms": 72, "thickness_between_outer_atoms_A": 23.7, "plane_at_the_interface_before_relaxing": "3 F"}, "electrode": {"bulk_lattice_lengths_A": [3.469, 3.469, 3.469], "atoms": 35, "thickness_between_outer_atoms_A": 8.0, "plane_at_the_interface_before_relaxing": "7 Ni", "strain_in_the_plane": "+1.0% and +1.0%"}, "shortest_distance_across": "2.31 Å, from the electrode's Ni to the film's F"}, "definitions": "The permittivity is along the film's normal. For a film of thickness t, 1/C per area is t/(ε ε₀) plus this one interface's inverse capacitance, and a capacitor's other interface adds its own. t counts from where the film would begin if all its atoms had the density of its middle, and each Å by which that plane is moved into the film adds 11.29/ε m²/F. A negative value only means that the film acts thinner than t. The added oxide thickness is the same quantity in Å of SiO₂. The electrode's imperfect screening is included. A small part of that, the Fermi level's rise within its bands, was worked out from its levels outside the program. Here t counts from 1.50 Å above the electrode's highest atom. Our DFT code's own output counts t from the input's dielectric_boundary, midway between the two sides, and lacks that small part, so it prints another value.", "with_relaxed_ions": {"method": "r²SCAN+rVV10, on 5×5 k-points with 0.15 eV of Gaussian smearing. A charged sheet over the film draws in 3×10¹² electrons per cm², and the values come from a straight line through the potential's change in the film. The ions relax in its field, at 0 K, with the film free along its normal and in shear but clamped in its plane. Constant forces cancel those that the first relaxation left.", "program": "Our DFT code (PAW, 500 eV)", "known_error": "The permittivity was a median of 4% from measurements at room temperature, on 39 crystals, but four of the five measured above 30 came out 18 to 110% too high. The inverse capacitance failed its check, and in trials on about 40 stacks a thicker film, a tighter relaxation or an electrode's finer k-mesh moved it by up to 0.8 m²/F, but for one that then fell into another structure.", "warnings": ["Some of these results are doubtful; see the notes after them."], "moment_of_the_cell_bohr_magnetons": 27.4, "errors_from_the_lines_bend_and_any_leak_alone": {"permittivity": 0.8, "inverse_capacitance_m2_per_F": 1.0}, "static_permittivity": 11.3, "inverse_interface_capacitance_m2_per_F": -0.2, "added_oxide_thickness_A": -0.1, "notes_on_the_results": {"warnings": ["The gate stack's results may be inaccurate because the permittivity varies by 7.4% near the middle of the film. Use a thicker film of one material."]}}, "with_frozen_ions": {"method": "r²SCAN+rVV10, on 5×5 k-points with 0.15 eV of Gaussian smearing. A charged sheet over the film draws in 3×10¹² electrons per cm², and the values come from a straight line through the potential's change in the film. The ions are frozen.", "program": "Our DFT code (PAW, 500 eV)", "known_error": "The permittivity was 5% too high on average, against 36 measured crystals. This inverse capacitance wasn't compared with measurements. A k-mesh twice as fine moved it by up to 0.3 m²/F on ten electrodes. VASP repeated it within 0.5 on five of the six stacks that had a value in both codes.", "warnings": ["Some of these results are doubtful; see the notes after them."], "why_null": "The inverse capacitance's own estimated error is 1.7 m²/F.", "moment_of_the_cell_bohr_magnetons": 27.4, "errors_from_the_lines_bend_and_any_leak_alone": {"permittivity": 0.1, "inverse_capacitance_m2_per_F": 2.0}, "electronic_permittivity": 3.11, "inverse_interface_capacitance_m2_per_F": null, "added_oxide_thickness_A": null, "notes_on_the_results": {"warnings": ["The gate stack's results may be inaccurate because the permittivity varies by 3.6% near the middle of the film. Use a thicker film of one material."]}}, "bulk_crystal": {"method": "The dielectric response of the film's bulk crystal in r²SCAN+rVV10, along the film's normal, at 0 K and in a fixed cell", "program": "our DFT code", "known_error": "Against measurements, the electronic value was 5% too high on average (41 crystals). The static one was a median of 5% off (43), but up to 60% too high where a mode is soft, and over three times too high in rutile.", "pressure_at_this_lattice_GPa": 0.0, "static_permittivity": 11.3, "electronic_permittivity": 3.11}, "structure": {"about": "As relaxed above. The first 72 atoms are the film's.", "cell_in_the_plane_A": [[0.0, 6.558], [-5.679, -3.279]], "symbols": "F Y O O Y F F Y O O Y F F Y O O Y F F Y O O Y F F Y O O Y F F Y O O Y F F Y O O Y F F Y O O Y F F Y O O Y F F Y O O Y F F Y O O Y F F Y O O Y F Ni Ni Ni Ni Ni Ni Ni Ni Ni Ni Ni Ni Ni Ni Ni Ni Ni Ni Ni Ni Ni Ni Ni Ni Ni Ni Ni Ni Ni Ni Ni Ni Ni Ni Ni", "positions_A": "-3.85 2.25 39.96; -5.74 3.34 38.90; -1.96 1.16 38.33; -1.96 3.34 36.65; -1.96 1.16 36.09; -3.85 2.25 35.04; -1.96 1.16 33.68; -3.85 2.25 32.63; -3.85 0.06 32.08; -3.85 2.25 30.36; -5.74 3.34 29.81; -1.96 1.16 28.76; -1.96 3.34 27.40; -1.96 1.16 26.36; -3.85 2.25 25.80; -1.96 1.16 24.09; -3.85 2.25 23.53; -3.85 0.06 22.48; -3.85 2.25 21.12; -0.06 0.06 20.07; -1.95 1.15 19.52; -1.96 3.34 17.85; -1.96 1.16 17.26; -3.79 2.27 16.24; -5.74 -1.03 39.96; -1.96 3.34 38.90; -3.85 4.44 38.33; -3.85 0.06 36.65; -3.85 -2.12 36.09; -5.74 -1.03 35.04; -3.85 4.44 33.68; -5.74 -1.03 32.63; -5.74 3.34 32.08; -0.06 2.25 30.36; -1.96 3.34 29.81; -3.85 4.44 28.76; -3.85 0.06 27.40; -3.85 4.44 26.36; -5.74 -1.03 25.80; -3.85 4.44 24.09; -5.74 -1.03 23.53; -5.74 3.34 22.48; -0.07 2.25 21.12; -1.96 3.34 20.08; -3.86 -2.12 19.52; -3.85 0.07 17.82; -3.85 -2.12 17.26; -0.10 2.29 16.25; -1.96 -1.03 39.96; -3.85 0.06 38.90; -5.74 1.16 38.33; -5.74 -3.22 36.65; -0.06 4.44 36.09; -1.96 5.53 35.04; -0.06 4.44 33.68; -1.96 5.53 32.63; -1.96 3.34 32.08; -1.96 5.53 30.36; -3.85 0.06 29.81; -5.74 1.16 28.76; -0.06 6.62 27.40; -5.74 1.16 26.36; -1.96 5.53 25.80; -0.06 4.44 24.09; -1.96 5.53 23.53; -1.96 3.34 22.49; -1.96 5.52 21.12; -3.85 0.06 20.08; -5.74 1.16 19.52; -0.06 6.62 17.81; -0.07 4.43 17.26; -1.98 5.47 16.24; -4.43 2.91 6.00; -4.70 -2.24 7.98; -3.35 3.85 9.99; -4.42 2.91 11.96; -4.71 -2.25 13.89; -2.00 3.38 6.00; -2.27 4.79 7.98; -0.92 4.31 9.98; -2.00 3.38 12.03; -2.26 4.81 14.03; -2.81 1.04 6.00; -3.08 2.44 7.98; -1.73 1.98 9.98; -2.82 1.06 11.97; -3.11 2.43 14.03; -5.24 0.57 6.00; -5.51 1.97 7.98; -4.16 1.51 9.97; -5.26 0.56 11.97; -5.52 1.98 13.88; -0.38 1.51 6.00; -0.65 2.91 7.98; -4.97 -0.84 9.97; -0.38 1.52 11.95; -0.63 2.89 14.01; -1.19 5.72 6.00; -1.46 0.57 7.98; -0.11 0.10 9.96; -1.19 5.71 11.96; -1.45 0.57 13.88; -3.62 -1.30 6.00; -3.89 0.10 7.98; -2.54 -0.37 9.97; -3.60 -1.31 11.97; -3.89 0.10 13.90"}, "run_times": ["structure search with the learned potential PET-MAD and D3 (107 atoms): 144 s on 16 vCPUs (AMD EPYC).", "r²SCAN+rVV10 relaxation of the stack in our DFT code (107 atoms): 752 s on 32 vCPUs (AMD EPYC).", "r²SCAN+rVV10 gating of the stack with frozen ions in our DFT code (107 atoms): 1,364 s on 32 vCPUs (AMD EPYC).", "r²SCAN+rVV10 gating of the stack with relaxed ions in our DFT code (107 atoms): 2,440 s on 60 vCPUs (AMD EPYC).", "r²SCAN+rVV10 dielectric response of the bulk crystal in our DFT code (6 atoms): 47 s on 16 vCPUs (AMD EPYC)."]}